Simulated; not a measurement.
{"formula": "Mn3Sn", "space_group": "P6_3/mmc", "property": "Mössbauer parameters", "of": {"nucleus": "119Sn"}, "method": {"name": "r²SCAN", "program": "dft", "known_error": "In our tests its isomer shifts missed 27 measured ones by 0.12 mm/s on average, and its splittings were typically a quarter off, and too large for tin(II)."}, "notes": ["The parameters are for atoms at rest. The splitting has the sign of eQVzz, for the excited nucleus's tabulated quadrupole moment Q of −132 mb (Stone, IAEA, INDC(NDS)-0833, 2021).", "The hyperfine field rests on the calculated magnetic order, leaves out its orbital and dipolar parts, and isn't given as a value. At Sb in Pd₂MnSb it was 15% too large (Phys. Rev. C 13, OSTI 7362589).", "The isomer shift is against CaSnO₃ or SnO₂, from the density at the nucleus by a straight line that is fitted to measured shifts. How well it ranks similar crystals hasn't been tested.", "Spin–orbit coupling is left out, which can move the gradients at and beside Sn. In our tests it moved some heavy elements' by next to nothing, and Bi's in Bi₂Se₃ by over half.", "The gradients are those of the magnetic state, whose order, uneven filling of the orbitals or slight distortion can give a site a gradient or an asymmetry that the structure's symmetry forbids.", "A range runs over a site's atoms, which the magnetic state makes differ.", "The remaining notes are on the crystal's structure and ground state.", "A real form can lie above another if it is made at high pressure or temperature. DFT can also misrank two forms, as r²SCAN puts rutile above anatase, and hcp Co above bcc.", "r²SCAN can give a metal moments that are too large, or that the real one lacks, and can choose the wrong order.", "r²SCAN's large moments on Mn made several metals' volumes over 5% too large in our tests."], "caution": "The crystal's structure or ground state is in some doubt; see the notes after the results.", "values": {"sites": {"Sn": {"isomer_shift_mm_per_s": {"from": 1.5, "to": 1.53}, "quadrupole_splitting_mm_per_s": {"from": -0.28, "to": -0.17}, "Vzz_1e21_V_per_m2": {"from": 1.95, "to": 3.07}, "asymmetry": {"from": 0.49, "to": 0.72}, "Vzz_axis": "at right angles to c", "contact_hyperfine_field_T": null}}}, "structure": {"cell": {"a": 5.743, "c": 4.621}, "sites": [["Mn", "6h", 0.8381, 0.6762, 0.25], ["Sn", "2c", "1/3", "2/3", 0.25]], "relaxed_in": "r²SCAN", "starting_structure": "a measured one from the Crystallography Open Database"}, "ground_state": {"method": "r²SCAN", "program": "dft", "energy_above_hull_meV_per_atom": 17, "magnetic_order": "antiferromagnetic"}, "notes_on_the_results": {"notes": ["At Sn the calculation gives a contact hyperfine field of size 4.5 to 5.3 T.", "By Löwdin's projections, Sn's valence shell holds 1.54 s and 3.67 p electrons, of which the p orbital along the axis of Vzz holds 1.18 electrons, and the two across it 1.24 each on average. These counts move charge from anions to cations, so they compare only between sites with like neighbours, and to about 0.03 electron. So small an imbalance says little about the gradient. In a few test crystals an s electron was worth about +3.6 mm/s of shift, and a p electron −0.4.", "The remaining notes are on the crystal's structure and ground state.", "The crystal lies 17 meV per atom above another structure of this formula, one built by analogy with a form of Ni₃Sn, in space group Pm-3m.", "A non-collinear magnetic order, of which none was calculated, is likely to be lower.", "In its magnetic order, a distortion strains the crystal by up to 0.4% and shifts atoms by up to 0.04 Å, which is averaged out in the structure that is given."]}, "run_times": {"this_property": ["r²SCAN single point with electric field gradients, 2 runs (16 atoms, spin-polarised): 2.0 min (336 k-points) and 4.6 min (720 k-points) on 16 vCPUs.", "r²SCAN single point (16 atoms, 550 k-points, spin-polarised): 4.3 min on 16 vCPUs (AMD EPYC).", "Together these used 2.9 vCPU-hours."]}}